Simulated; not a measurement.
{"formula": "K2AcReN4", "space_group": "I-4", "property": "Bader charges", "method": {"name": "r²SCAN, with Bader's analysis of the density", "program": "our DFT code", "known_error": "In our tests on over 100 crystals, our DFT code's and VASP's mean charges of an element differed by 0.01 e in the median, and by about 0.3 e at most, in perchlorates, where our DFT code's match a calculation with all the electrons."}, "notes": ["A Bader charge is not an oxidation state: in a salt it's usually smaller, and in an alloy it also counts how the atoms share the space.", "Our own script averages the atoms' charges, and gives any maximum of the density on a bond between two like atoms of a non-metal or metalloid to those atoms.", "The values leave out spin–orbit coupling.", "The remaining notes are on the crystal's structure and ground state.", "The gap in r²SCAN is typically 20 to 30% too narrow, by our tests."], "values": {"mean_charges_e": {"K": 0.82, "Ac": 2.09, "Re": 2.26, "N": -1.49}, "mean_basin_volumes_Å3": {"K": 21.5, "Ac": 26.8, "Re": 13.7, "N": 20.8}}, "structure": {"cell": {"a": 6.264, "c": 8.496}, "sites": [["K", "2a", 0, 0, 0], ["K", "2c", 0, 0.5, 0.25], ["Ac", "2b", 0, 0, 0.5], ["Re", "2d", 0, 0.5, 0.75], ["N", "8g", 0.1538, 0.3122, 0.6323]], "relaxed_in": "r²SCAN", "starting_structure": "a calculated one from the Alexandria database"}, "ground_state": {"method": "r²SCAN", "program": "our DFT code", "energy_above_hull_meV_per_atom": 26, "magnetic_order": "none"}, "run_times": {"this_property": ["Our DFT code, r²SCAN single point with Bader charges (8 atoms, 6×6×6 k-mesh): 26 s on 4 vCPUs (Intel Xeon)."]}}